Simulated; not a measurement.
{"formula": "ZnBeSe2", "space_group": "P-4m2", "property": "orbital make-up of the electronic states", "method": {"name": "r²SCAN, with Löwdin's projections of the states", "program": "our DFT code", "known_error": "In our tests on 61 crystals, our DFT code and VASP agreed within 0.05 eV on a centre and 1 point on a share nine times in ten, but another choice of orbitals often changes a share by 10 to 60% of itself, and typically moves a centre by 0.1 eV, or by 0.3 for an early metal's d and 0.7 for a metal's p."}, "notes": ["Our DFT code projects the states on free atoms' orbitals, made orthogonal by Löwdin's method, and our own script averages over energy, so counts and shares are approximate.", "A shell's centre is the mean energy of the middle 80% of its filled states, over all its element's atoms, and its marks are the means around their 10% and 90% points. Its count includes its share of the bonds, so a formally empty shell has one too.", "In our tests against measurement (in arXiv:1505.05245 and arXiv:2007.11150), r²SCAN put the d states of Zn and Cd 1.6 to 3.2 eV too high.", "Energies are from the valence-band top, and states are counted down to −17 eV. A shell may have gaps between its marks, so its centre is a mean and needn't be a level. Weight in a distant band can pull a mark far out, and the centre too.", "The shares of the highest filled and the lowest empty state are means over any states that are degenerate with them. Those within 0.3 eV can differ, since a flatter band nearby can outweigh that state.", "These states are calculated without spin–orbit coupling, which would split Se 4p.", "The remaining notes are on the crystal's structure and ground state.", "The gap in r²SCAN is typically 20 to 30% too narrow, by our tests."], "caution": "Some of these results are doubtful; see the notes after them.", "structure": {"cell": {"a": 3.812, "c": 5.469}, "sites": [["Zn", "1a", 0, 0, 0], ["Be", "1c", 0.5, 0.5, 0.5], ["Se", "2g", 0, 0.5, 0.275]], "relaxed_in": "r²SCAN", "starting_structure": "a calculated one from the Open Quantum Materials Database"}, "values": {"filled_shells": {"Zn 3d": {"electrons_per_atom": 10.0, "centre_eV": -6.46, "lower_mark_eV": -6.6, "upper_mark_eV": -5.9}, "Se 4p": {"electrons_per_atom": 4.8, "centre_eV": -2.72, "lower_mark_eV": -5.3, "upper_mark_eV": -0.8}}, "shares_within_0.3_eV_of_the_valence_band_top_percent": {"Se 4p": 91, "Zn 3d": 4, "the rest": 4}, "shares_within_0.3_eV_of_the_conduction_band_bottom_percent": {"Se 4p": 5, "the rest": 95}, "shares_of_the_highest_filled_state_percent": {"Se 4p": 93, "Zn 3d": 5, "the rest": 3}, "shares_of_the_lowest_empty_state_percent": {"Se 4p": 5, "the rest": 95}}, "ground_state": {"method": "r²SCAN", "program": "our DFT code", "energy_above_hull_meV_per_atom": 27, "magnetic_order": "none"}, "notes_on_the_results": {"notes": ["The rest of the states lies in shells that aren't named, such as most elements' outer s, or in no orbital, as between the atoms. At the conduction-band bottom it is so large that the named shells are a poor description. Most metals' empty p shells aren't projected on, so their neighbours' counts and shares take in part of that weight."]}, "run_times": {"this_property": ["Our DFT code, r²SCAN single point with density of states (4 atoms, 245 k-points, 2,250-point k-mesh for the density of states): 14 s on 4 vCPUs (AMD EPYC)."]}}